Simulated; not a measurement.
{"formula": "Sr3V2H2O5", "space_group": "Immm", "property": "refractive index and optical absorption", "method": {"name": "r²SCAN by independent particles, moved to HSE06's gap, without excitons, local fields, phonons or spin–orbit coupling", "program": "dft", "known_error": "We have no test on magnets, and in our tests on 54 other crystals with direct gaps over 1.2 eV, it missed the refractive index measured below the gap by 3% on average."}, "notes": ["The onsets share the error of HSE06's gap. In our tests on seven magnetic oxides of Ti or V, HSE06's gap was 0.9 to 2.2 eV wider than the measured one.", "The remaining notes are on the crystal's structure and ground state.", "r²SCAN can choose the wrong magnetic order, or give one to a crystal that really has none."], "caution": "Some of these results are doubtful; see the notes after them.", "values": {"refractive_index_at_long_wavelengths": 2.09, "electronic_permittivity": 4.36, "refractive_index_at_589_nm": 2.16, "refractive_index_at_589_nm_by_polarisation": {"along a": 2.12, "along b": 2.21, "along c": 2.16}, "birefringence_at_long_wavelengths": 0.083, "birefringence_at_589_nm": 0.092, "abbe_number": null, "onset_of_direct_absorption_at_1_per_μm_eV": 3.23, "onset_above_band_gap_eV": 0.61, "onset_of_direct_absorption_at_10_per_μm_eV": 3.71, "direct_absorption_at_589_nm_per_μm": 0, "efficiency_of_an_ideal_solar_cell_0.5_μm_thick_by_direct_absorption_percent": 3.3}, "structure": {"cell": {"a": 3.66, "b": 3.908, "c": 20.593}, "sites": [["Sr", "2a", 0, 0, 0], ["Sr", "4i", 0, 0, 0.1861], ["V", "4i", 0, 0, 0.4035], ["O", "2c", 0.5, 0.5, 0], ["O", "4i", 0, 0, 0.3071], ["O", "4j", 0.5, 0, 0.0951], ["H", "4j", 0.5, 0, 0.4037]], "relaxed_in": "r²SCAN", "starting_structure": "a calculated one from the Materials Cloud three-dimensional crystals database, as copied in the data set Massive Atomic Diversity"}, "ground_state": {"method": "r²SCAN", "program": "dft", "energy_above_hull_meV_per_atom": 0, "magnetic_order": "antiferromagnetic"}, "notes_on_the_results": {"notes": ["Every transition is moved up by 1.92 eV, which makes the least direct gap 2.73 eV, as in HSE06. The band gap in HSE06 is 2.62 eV, and without phonons nothing is absorbed between the two.", "The transition across r²SCAN's least direct gap is forbidden or nearly so: its Kane energy 2|p|²/m is under 0.01 eV. The first transition at that point whose mean Kane energy is 1 eV or more lies 2.36 eV higher.", "Direct absorption that is under 1 per μm, but can still matter in a thick piece, begins at the least direct gap of 2.73 eV.", "Some polarisation reaches 1 per μm at 3.03 eV, and at 3.85 eV all of them do, a spread of 0.83 eV. By axis, it is first reached at 3.61 eV along a, 3.78 eV along b and 3.03 eV along c. In between, the strongest absorption falls back to 1.1 per μm, at 3.61 eV.", "Up to 10 eV, the mean ε₂, smoothed, has 6 peaks, of which the lowest in energy and the most prominent are 1.1 at 3.8 eV, 4.9 at 4.9 eV, 3.4 at 5.7 eV and 3.6 at 7.7 eV.", "The mean index rises by 0.0619 from 656 to 486 nm, for an Abbe number of 18.8, which doesn't count, since the crystal absorbs at or near those wavelengths.", "Sunlight (AM1.5G) offers 4.8 mA/cm² above the band gap of 2.62 eV, of which a film 500 nm thick on a mirror, with no reflection at its front, absorbs 1.6 by direct transitions. With only the radiative loss of a perfect absorber with that gap, a film's efficiency would be 3.3%. That is as uncertain as the absorption near the edge.", "The shift exceeds the gap that it corrects, so the strength of the absorption near the edge is uncertain. Where that absorption is strong, the index is uncertain too, even at long wavelengths. In a magnet one shift for all transitions is crude, and those within an ion's own shell, which colour many such crystals, are missing.", "The remaining notes are on the crystal's structure and ground state.", "Without a U, the gap in r²SCAN of a compound with moments on an open d shell can be several times too narrow."]}, "run_times": {"this_property": ["HSE06 single point with band energies (24 atoms, 32 k-points, bands at 4 k-points, spin-polarised): 51 s on 16 vCPUs (AMD EPYC).", "r²SCAN single point with independent-particle optics, 2 runs (24 atoms, 162 k-points, spin-polarised): 33 s (1 k-point for the optics, 81 empty bands) and 20 min (117 empty bands) on 16 vCPUs (AMD EPYC).", "Together these used 5.6 vCPU-hours."]}}